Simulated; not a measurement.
{"formula": "Sc6MoO12", "space_group": "R-3", "property": "point defect", "of": {"defect": "F on O's site", "site": ["O", "18f", 0.0251, 0.185, 0.8798]}, "method": {"name": "HSE06 supercell at one k-point, with the atoms held where r²SCAN left them after a search in PBEsol, and corrected for its size", "program": "VASP 6.6.1, with our DFT code for the band gap and the permittivities, and pydefect 0.10.1 for the correction"}, "notes": ["Charges from +1 to −1 were calculated, in a supercell of 114 atoms whose images lie 11.0 Å apart. There, at one mean-value k-point, away from Γ, VASP relaxed eleven defect structures with PBEsol, and then, with r²SCAN, the best at each charge that the defect held. A relaxation stops, often at its first step in the second functional, once it is predicted to gain under 4 meV more in the first or 8 meV in the second, and that gain is counted. One that runs out of steps may have up to 50 meV left. The size correction (after Kumagai and Oba) uses a static permittivity of 26 to 48 by axis. Of two sites it is on the one that is lowest at a charge of +1, by 0.07 eV in PBEsol. Its other charges were started only there, and on another site its levels may differ.", "Only the nearest neighbours are listed, so longer bonds may be left out.", "In such a compound of Mo, HSE06's gap may be too wide as well as too narrow, and the levels' depths err with it.", "The remaining notes are on the crystal's structure and ground state.", "The gap in r²SCAN is typically 20 to 30% too narrow, by our tests."], "caution": "Some of these results are doubtful; see the notes after them.", "values": {"host_band_gap_eV": 3.8, "stable_charges": null, "transition_levels": [{"charges": "+1/0", "above_valence_band_eV": null, "below_conduction_band_eV": null}]}, "structure": {"cell": {"a": 9.228, "c": 8.729}, "sites": [["Sc", "18f", 0.0336, 0.2504, 0.6391], ["Mo", "3a", 0, 0, 0], ["O", "18f", 0.0251, 0.185, 0.8798], ["O", "18f", 0.0245, 0.217, 0.3946]], "relaxed_in": "r²SCAN", "starting_structure": "a calculated one from the Alexandria database"}, "ground_state": {"method": "r²SCAN", "program": "our DFT code", "energy_above_hull_meV_per_atom": 9, "magnetic_order": "none"}, "notes_on_the_results": {"notes": ["VASP then ran HSE06 on two of the defect's structures and on the perfect cell, with the atoms held. Those are the states that were stable in r²SCAN or might become so, and the hybrid hasn't tested any other charge. The valence-band top is the perfect cell's highest level, moved by r²SCAN's step from its k-point to the true top, and the gap of 3.8 eV is HSE06's by our DFT code.", "The study in r²SCAN has these doubts. An electron traps itself beside it by 0.86 eV, and in the perfect crystal by 0.73 eV, so the defect hardly binds it, and the energy and levels at a charge of 0 aren't counted. The hybrid ran only on its structures, so a level beside a charge of 0 isn't settled here either.", "As the Fermi level rises through the gap, the defect's charge seems to go from +1 to 0. (+1/0) isn't settled, and came out 3.16 eV above the valence-band top and 0.64 eV below the conduction-band bottom. No negative state was found to be stable in the gap (but no starting structure put a second electron into the first one's distortion).", "Counting from the valence-band top, the study from r²SCAN's energies, in the same gap, has (+1/0) at 2.94 eV. That study's energy at a charge of 0 isn't plain r²SCAN's, whose self-interaction tends to spread a carrier. The trapped electron's energy is taken from its orbital, as calculated in the same structure without that carrier. Not all of that study's levels are settled.", "At a charge of +1, it has 2 Sc at 2.20 to 2.24 Å, 1 Mo at 2.22 Å and 3 O at 2.61 Å, where O had 1 Mo at 1.92 Å, 2 Sc at 2.18 to 2.21 Å and 3 O at 2.64 to 2.67 Å. At a charge of 0, with one unpaired electron and 87% of the atoms' spin on one Mo, it has 2 Sc at 2.18 to 2.23 Å, 1 Mo at 2.20 Å and 3 O at 2.58 to 2.66 Å, where O had 1 Mo at 1.92 Å, 2 Sc at 2.18 to 2.21 Å and 3 O at 2.64 to 2.67 Å.", "With self-interaction taken out, the study in r²SCAN traps an electron 0.86 eV from the conduction-band bottom, at a charge of 0. Methods can differ by half an eV or more on such a carrier, even on one structure.", "At a charge of −1 the extra electrons spread widely from each of the search's usual starting structures that settled in PBEsol, whose conduction band lies too low. So four distorted starting structures were relaxed again at a k-point where that band lies 0.07 eV higher. None gave a settled structure with those electrons localised in the gap. A DX centre isn't ruled out."], "on_the_method": {"known_error": "Twenty donors' levels were 0.13 eV from measured ones on average, but the eight deeper than 0.1 eV were 0.3 off and the worst 1.2."}}, "run_times": {"this_property": ["Our DFT code, r²SCAN single point (19 atoms, 54 k-points): 12 s on 4 vCPUs (Intel Xeon 6975P-C).", "Our DFT code, HSE06 single point with band energies (19 atoms, 54 k-points, bands at 6 k-points): 1.7 min on 16 vCPUs (AMD EPYC).", "Our DFT code, r²SCAN single point with band energies (19 atoms, 100 k-points, bands at 4 k-points): 14 s on 4 vCPUs (Intel Xeon Platinum 8488C).", "Our DFT code, r²SCAN DFPT Γ-point phonons, permittivity and Born charges with their ground state (19 atoms, 81 k-points, further k-points of its own for the field's response): 41 s on 16 vCPUs (AMD EPYC).", "pydefect, finite-size charge corrections, 14 runs: 2 to 4 s each on 4 vCPUs, summing to 36 s.", "Its runs, timed or not, include those on the perfect crystal, and the semilocal search for the defect's structures."]}}